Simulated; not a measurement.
{"material": "amorphous SiO₂/largely crystalline HfO₂ with an oxide layer of 50% V and 50% Y", "family": "dipole layers between amorphous silica and largely crystalline hafnia", "design": {"dopant": "V", "codopant": "Y", "share": 50}, "added_cations_1e14_per_cm2": {"V": 3.63, "Y": 3.63}, "method": "Learned potentials made this structure. NEP89 quenched the two films, and PET-MAD relaxed them, and then, with every mass set to 25 u, melted the middle of the stack at 5000 K, held it at 3200 K for 4.5 ps, cooled it to 1400 K in 9 ps and then to 100 K, and relaxed it. r²SCAN at 500 eV (PAW, Γ point, dipole correction) then relaxed it for up to 12 steps, towards 0.12 eV/Å. Atoms tagged 0 stayed where the potentials put them, and those tagged 2 moved as one body. The undoped stacks' and crystalline oxides' values were calculated beforehand in the DFT code, with the same PAW files. A threshold shift is the vacuum step of a blank, which is the same stack with a layer of HfO₂, less this stack's.", "check_against_measurements": "This method missed its check: for six elements, differences between mean shifts were 0.32 V off, where 0.25 was allowed and predicting no change gives 0.44. That supports a large change's direction, and not its size. The other quantities are unchecked. No measured shift was compared for V. Measured with Y alone, in other stacks: −0.14 V for 0.1 nm of its oxide, and −0.22 V for 0.7 nm (Zheng et al., IEEE Transactions on Electron Devices, 2022).", "limits": "There is no silicon channel, gate metal or fixed charge, and the layer was put at the interface by hand. The potentials have no explicit long-range electrostatics. PET-MAD's energies favour large dipoles more than r²SCAN's do, so it probably exaggerates differences between layers. The slab's free faces can set its gap. The melt's height is fixed by an assumed volume for each oxide, which the added thickness mostly repeats.", "note": "This is one small glass. Its step scatters from glass to glass by 0.6 to 1.2 V, depending on the layer, so only the mean of many is a prediction. A state's shares are as the DFT code divides it among the atoms, and another division would give other shares.", "zero_of_the_shifts": "The blank only adds HfO₂ to HfO₂, which should shift nothing, yet its vacuum step lies 0.26 ± 0.05 V from that of the stack with no layer, for an unknown cause. So the zero of these shifts is unsure by about that much, and those from the blank were mostly more negative than the measured ones. This layer's mean shift is negative from the blank and positive from the stack with no layer, so the calculation doesn't show which way it moves a threshold.", "threshold_shift_of_all_cells_V": {"mean": -0.261, "standard_error": 0.068, "cells": 127, "mean_from_the_stack_with_no_layer": 0.007}, "r2SCAN": {"vacuum_step_hafnia_less_silica_eV": -0.137, "slab_gap_eV": 1.426, "highest_filled_state_shares": {"O": 0.96, "Si": 0.0, "Hf": 0.04, "Y": 0.0, "V": 0.0}, "lowest_empty_state_shares": {"O": 0.27, "Si": 0.0, "Hf": 0.01, "Y": 0.01, "V": 0.71}, "threshold_shift_V": -1.768, "largest_force_left_eV_per_angstrom": 0.113, "dopants": {"V": {"effective_coordination_number": 3.93, "oxygen_bond_angstrom": 1.725, "share_of_its_oxygens_on_Si": 0.12, "share_of_its_oxygens_on_Hf": 0.5}, "Y": {"effective_coordination_number": 5.83, "oxygen_bond_angstrom": 2.266, "share_of_its_oxygens_on_Si": 0.23, "share_of_its_oxygens_on_Hf": 0.59}}, "Si_O_Si_bridges": 42, "oxygens_on_one_Si": 11, "O_O_bonds": 0}, "structure_from_the_learned_potentials": {"cell_angstrom": [10.5, 10.5, 30.0], "elements": "O O O O O Si O Si O O O O Si O Si O Si O Si O O O O Si O Si Si Si O Si O O O Si O Si Si O Si Si O O Si O O Si O Si O O O O O O O Si Si O O O O Si O O O O O O Si O O Si O Hf O O O O Hf Hf O O Hf O O Hf O O Hf O Hf O O O O O Hf O Hf O O O O O O O Hf O O O Hf Hf Hf O O Hf O Hf Hf O O O Hf Hf Hf O O O O O O Hf Hf Hf O O Hf O O O O O O Hf Y V V O O O O O V Y Y O O O O Y O O O O V O O O", "tags": "000101110101011001100000000101101110000000101101110011000101111110111101122221211211221121212222121122221221211221121212221111222112111211111212111111111111111111111111", "positions_angstrom": [[1.98, 3.914, 8.112], [7.871, 2.614, 8.23], [5.545, 5.747, 6.734], [5.261, 8.095, 10.584], [4.013, 0.08, 6.154], [2.39, 1.542, 12.055], [3.504, 4.623, 10.838], [1.992, 4.558, 11.517], [9.98, 6.447, 5.352], [1.863, 3.081, 12.171], [4.756, 4.007, 8.502], [6.543, 0.71, 11.716], [0.583, 4.335, 8.842], [7.261, 9.637, 9.781], [3.97, 8.621, 11.394], [0.914, 9.46, 9.091], [7.845, 2.907, 6.615], [1.985, 4.42, 17.046], [2.092, 10.431, 9.674], [8.814, 4.104, 6.094], [8.344, 1.584, 5.779], [6.611, 7.559, 8.411], [1.002, 4.284, 5.698], [5.262, 9.753, 6.77], [1.362, 9.98, 6.578], [8.335, 0.04, 6.302], [10.143, 5.045, 6.192], [9.5, 8.717, 13.163], [5.351, 8.254, 6.146], [6.903, 3.851, 17.599], [8.65, 9.495, 11.998], [2.798, 0.661, 8.405], [0.192, 7.823, 15.86], [7.828, 10.495, 11.013], [2.348, 0.738, 13.472], [9.176, 7.733, 5.99], [5.084, 4.227, 6.932], [10.095, 8.07, 7.287], [2.203, 3.553, 6.524], [0.196, 9.522, 7.643], [6.27, 3.27, 6.364], [4.989, 9.603, 8.357], [5.407, 1.801, 12.042], [9.394, 0.018, 7.557], [8.749, 1.189, 10.388], [4.871, 4.335, 10.069], [2.123, 1.965, 6.219], [1.788, 7.22, 12.834], [3.145, 2.601, 15.205], [6.113, 5.354, 10.399], [6.756, 10.362, 6.641], [8.835, 9.25, 5.373], [2.861, 7.472, 11.638], [3.926, 1.52, 11.499], [10.26, 2.956, 9.014], [2.582, 0.539, 6.806], [6.294, 7.138, 6.864], [3.242, 9.616, 10.387], [7.734, 7.048, 6.183], [8.684, 7.622, 14.04], [8.336, 3.786, 10.552], [7.038, 4.342, 11.307], [8.124, 3.674, 16.562], [1.653, 5.596, 12.715], [1.505, 0.913, 10.833], [10.331, 5.324, 7.795], [5.777, 3.126, 10.974], [0.948, 4.896, 10.311], [8.798, 2.572, 9.553], [2.017, 6.973, 18.031], [3.7, 4.014, 6.116], [6.006, 8.742, 9.315], [10.48, 5.146, 18.573], [1.711, 7.431, 23.12], [5.209, 0.748, 24.648], [10.461, 1.062, 22.822], [5.208, 3.555, 24.586], [1.809, 4.892, 20.243], [8.712, 2.181, 23.115], [4.895, 10.052, 17.904], [10.21, 7.926, 18.855], [1.709, 0.748, 24.643], [3.637, 3.752, 20.562], [4.668, 1.361, 17.165], [5.213, 8.808, 24.594], [5.212, 7.432, 23.124], [3.828, 4.974, 18.661], [1.699, 7.774, 20.964], [3.462, 10.097, 24.219], [5.023, 10.141, 20.277], [10.463, 10.099, 24.218], [6.857, 5.144, 18.59], [3.461, 1.063, 22.828], [8.712, 5.996, 24.645], [5.206, 5.995, 24.648], [6.965, 8.84, 22.643], [3.751, 3.083, 17.194], [10.461, 6.315, 22.826], [1.635, 1.187, 19.377], [5.135, 7.653, 21.032], [1.71, 5.995, 24.641], [3.461, 6.315, 22.825], [1.707, 3.556, 24.58], [6.96, 6.316, 22.832], [3.256, 2.48, 19.052], [3.454, 3.585, 22.63], [10.458, 4.844, 24.21], [8.601, 10.12, 20.595], [10.461, 8.836, 22.64], [8.689, 4.958, 20.453], [10.404, 3.816, 20.473], [3.457, 4.845, 24.212], [5.21, 2.181, 23.119], [8.669, 2.46, 20.941], [5.297, 5.01, 20.752], [6.962, 10.098, 24.224], [6.842, 10.15, 18.515], [1.71, 2.18, 23.112], [6.8, 9.171, 20.45], [1.714, 8.806, 24.589], [8.71, 3.557, 24.584], [10.456, 3.586, 22.627], [3.462, 9.446, 14.495], [5.28, 6.488, 19.339], [10.432, 9.027, 20.559], [9.121, 0.844, 16.569], [6.959, 3.589, 22.633], [6.961, 1.066, 22.834], [8.713, 8.808, 24.597], [5.602, 3.878, 16.592], [9.867, 9.974, 14.187], [6.959, 4.846, 24.217], [6.953, 3.709, 20.572], [3.335, 8.991, 20.483], [10.434, 2.535, 18.917], [8.716, 0.749, 24.645], [8.78, 6.572, 19.14], [1.631, 2.489, 21.008], [5.262, 2.523, 21.019], [8.869, 7.584, 20.987], [7.006, 2.681, 18.73], [3.47, 8.839, 22.638], [0.115, 10.402, 18.818], [8.712, 7.434, 23.125], [8.588, 0.994, 18.928], [9.416, 6.809, 15.541], [9.407, 0.965, 14.948], [6.989, 7.57, 19.197], [4.237, 8.063, 18.72], [4.617, 9.274, 16.035], [1.705, 10.306, 20.845], [1.993, 10.278, 15.722], [1.882, 1.516, 15.405], [1.135, 8.948, 17.45], [10.38, 3.67, 16.819], [0.369, 8.019, 12.599], [10.017, 5.254, 15.269], [2.47, 7.776, 14.193], [0.276, 2.169, 14.889], [6.844, 3.45, 14.611], [1.671, 1.863, 17.08], [7.193, 4.605, 12.841], [8.157, 1.731, 14.188], [4.433, 9.306, 12.771], [1.887, 5.427, 18.478], [8.514, 6.704, 16.966], [2.838, 10.13, 18.587], [5.446, 2.319, 13.526]]}, "structure_after_r2SCAN": {"cell_angstrom": [10.5, 10.5, 30.0], "elements": "O O O O O Si O Si O O O O Si O Si O Si O Si O O O O Si O Si Si Si O Si O O O Si O Si Si O Si Si O O Si O O Si O Si O O O O O O O Si Si O O O O Si O O O O O O Si O O Si O Hf O O O O Hf Hf O O Hf O O Hf O O Hf O Hf O O O O O Hf O Hf O O O O O O O Hf O O O Hf Hf Hf O O Hf O Hf Hf O O O Hf Hf Hf O O O O O O Hf Hf Hf O O Hf O O O O O O Hf Y V V O O O O O V Y Y O O O O Y O O O O V O O O", "tags": "000101110101011001100000000101101110000000101101110011000101111110111101122221211211221121212222121122221221211221121212221111222112111211111212111111111111111111111111", "positions_angstrom": [[1.98, 3.914, 8.112], [7.871, 2.614, 8.23], [5.545, 5.747, 6.734], [5.313, 8.183, 10.617], [4.013, 0.08, 6.154], [2.387, 1.64, 11.961], [3.496, 4.715, 10.81], [1.982, 4.66, 11.488], [9.98, 6.447, 5.352], [1.852, 3.167, 12.085], [4.756, 4.007, 8.502], [6.498, 0.726, 11.623], [0.583, 4.335, 8.842], [7.28, 9.708, 9.671], [4.0, 8.696, 11.41], [0.914, 9.46, 9.091], [7.845, 2.907, 6.615], [1.763, 4.712, 16.884], [2.081, 10.441, 9.671], [8.814, 4.104, 6.094], [8.344, 1.584, 5.779], [6.611, 7.559, 8.411], [1.002, 4.284, 5.698], [5.262, 9.753, 6.77], [1.362, 9.98, 6.578], [8.335, 0.04, 6.302], [10.143, 5.045, 6.192], [9.512, 8.864, 13.058], [5.351, 8.254, 6.146], [6.684, 4.189, 17.449], [8.662, 9.541, 11.846], [2.798, 0.661, 8.405], [0.041, 8.053, 15.76], [7.808, 10.552, 10.93], [2.367, 0.886, 13.391], [9.176, 7.733, 5.99], [5.084, 4.227, 6.932], [10.095, 8.07, 7.287], [2.203, 3.553, 6.524], [0.196, 9.522, 7.643], [6.27, 3.27, 6.364], [4.989, 9.603, 8.357], [5.369, 1.823, 11.951], [9.394, 0.018, 7.557], [8.737, 1.266, 10.391], [4.855, 4.38, 10.055], [2.123, 1.965, 6.219], [1.795, 7.322, 12.829], [2.982, 2.905, 15.059], [6.086, 5.412, 10.357], [6.756, 10.362, 6.641], [8.835, 9.25, 5.373], [2.926, 7.518, 11.67], [3.9, 1.606, 11.339], [10.26, 2.956, 9.014], [2.582, 0.539, 6.806], [6.294, 7.138, 6.864], [3.228, 9.623, 10.372], [7.734, 7.048, 6.183], [8.608, 7.812, 13.888], [8.324, 3.871, 10.514], [7.019, 4.415, 11.266], [7.923, 3.923, 16.444], [1.643, 5.693, 12.687], [1.479, 0.948, 10.792], [10.331, 5.324, 7.795], [5.777, 3.181, 10.936], [0.936, 4.97, 10.277], [8.787, 2.631, 9.554], [1.793, 7.312, 17.894], [3.7, 4.014, 6.116], [6.029, 8.768, 9.304], [10.25, 5.485, 18.371], [1.444, 7.847, 22.955], [4.942, 1.164, 24.482], [10.194, 1.478, 22.656], [4.941, 3.971, 24.42], [1.565, 5.274, 20.064], [8.445, 2.597, 22.95], [4.685, 10.418, 17.805], [9.96, 8.275, 18.697], [1.442, 1.165, 24.478], [3.404, 4.14, 20.399], [4.42, 1.708, 17.033], [4.945, 9.224, 24.429], [4.945, 7.848, 22.959], [3.591, 5.322, 18.486], [1.44, 8.162, 20.78], [3.195, 10.513, 24.054], [4.796, 10.499, 20.098], [10.196, 10.515, 24.052], [6.618, 5.508, 18.395], [3.193, 1.479, 22.662], [8.444, 6.412, 24.48], [4.939, 6.411, 24.482], [6.698, 9.256, 22.477], [3.531, 3.447, 17.054], [10.194, 6.731, 22.66], [1.395, 1.551, 19.245], [4.883, 8.031, 20.854], [1.442, 6.411, 24.476], [3.193, 6.732, 22.66], [1.44, 3.972, 24.415], [6.693, 6.732, 22.667], [2.994, 2.85, 18.898], [3.187, 4.001, 22.465], [10.191, 5.26, 24.045], [8.365, 10.53, 20.447], [10.193, 9.252, 22.474], [8.448, 5.353, 20.271], [10.149, 4.183, 20.308], [3.19, 5.261, 24.046], [4.942, 2.597, 22.953], [8.427, 2.866, 20.767], [5.056, 5.403, 20.579], [6.695, 10.514, 24.058], [6.636, 10.517, 18.379], [1.442, 2.596, 22.946], [6.593, 9.525, 20.292], [1.447, 9.222, 24.424], [8.442, 3.973, 24.419], [10.189, 4.002, 22.462], [3.363, 9.648, 14.437], [5.03, 6.868, 19.154], [10.176, 9.407, 20.399], [9.044, 1.118, 16.374], [6.692, 4.005, 22.467], [6.694, 1.482, 22.669], [8.445, 9.224, 24.432], [5.398, 4.186, 16.425], [9.836, 10.168, 14.021], [6.692, 5.262, 24.051], [6.703, 4.097, 20.42], [3.083, 9.37, 20.336], [10.199, 2.889, 18.743], [8.448, 1.165, 24.48], [8.521, 6.943, 18.961], [1.355, 2.886, 20.842], [5.005, 2.917, 20.84], [8.561, 8.002, 20.808], [6.748, 3.04, 18.596], [3.202, 9.255, 22.472], [-0.119, 10.752, 18.683], [8.445, 7.851, 22.96], [8.359, 1.366, 18.774], [9.266, 7.046, 15.419], [9.335, 1.181, 14.748], [6.739, 7.94, 18.995], [3.986, 8.43, 18.541], [4.535, 9.588, 15.94], [1.459, 10.697, 20.72], [1.875, 10.518, 15.62], [1.772, 1.763, 15.278], [0.917, 9.293, 17.335], [10.2, 3.903, 16.658], [0.39, 8.136, 12.54], [9.853, 5.49, 15.146], [2.437, 7.915, 14.187], [0.188, 2.376, 14.653], [6.655, 3.56, 14.532], [1.443, 2.135, 16.915], [7.137, 4.705, 12.795], [8.078, 1.94, 13.996], [4.412, 9.454, 12.754], [1.625, 5.759, 18.308], [8.278, 7.003, 16.786], [2.597, 10.488, 18.46], [5.346, 2.33, 13.436]]}, "run_times": ["melt and quench of 2 cells with the learned potential PET-MAD, 64 runs (168 atoms): 2,280 to 5,525 s each on 4 vCPUs (AMD EPYC, Intel Xeon).", "r²SCAN relaxation, 128 runs (168 atoms): 89 to 735 s each on 16 vCPUs (AMD EPYC, Intel Xeon).", "HSE06 single point, 4 runs (168 atoms): 454 to 712 s each on 16 vCPUs (AMD EPYC)."]}